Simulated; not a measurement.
{"formula": "ZnZrNb2O8", "space_group": "P2", "property": "band gap", "method": {"name": "HSE06, without phonons or spin–orbit coupling, but for the values that name the coupling", "program": "dft"}, "notes": ["HSE06's band edges were sought on its k-mesh, at points where the ground state's bands lie at or near their edges, and where its own levels pointed to a narrower gap. So a place that symmetry doesn't fix is usually taken from those bands, and is only rough.", "Coordinates of k are in the reciprocal axes of the conventional cell."], "structure": {"cell": {"a": 4.822, "b": 5.733, "c": 5.06, "beta": 91.12}, "sites": [["Zn", "1a", 0, 0, 0], ["Zr", "1b", 0, 0.3766, 0.5], ["Nb", "1c", 0.5, 0.5244, 0], ["Nb", "1d", 0.5, 0.8899, 0.5], ["O", "2e", 0.233, 0.0843, 0.3406], ["O", "2e", 0.2424, 0.3191, 0.838], ["O", "2e", 0.2771, 0.5901, 0.3168], ["O", "2e", 0.285, 0.8039, 0.8114]], "relaxed_in": "r²SCAN", "starting_structure": "a calculated one from the Materials Project"}, "values": {"band_gap_eV": 4.86, "gap_type": "indirect", "valence_top_at": "near k = (0.29, 0, −0.34)", "conduction_bottom_at": "Γ", "least_direct_gap_eV": 4.92, "least_direct_gap_at": "Γ", "band_gap_with_spin_orbit_eV": 4.85}, "ground_state": {"method": "r²SCAN", "program": "dft", "energy_above_hull_meV_per_atom": 17, "band_gap_eV": 3.77, "magnetic_order": "none"}, "notes_on_the_results": {"notes": ["The gap with spin–orbit coupling is HSE06's, less the 0.01 eV that the coupling takes from the gap in r²SCAN on this structure."], "on_the_method": {"known_error": "In our tests on 35 oxides of early transition metals to which it gave over 4 eV, HSE06's gap was always wider than the measured one, mostly an edge of absorption, by 1.0 eV on average."}}, "run_times": {"this_property": ["HSE06 single point with band energies (12 atoms, 40 k-points, bands at 9 k-points): 25 s on 16 vCPUs (AMD EPYC).", "r²SCAN+SOC single point with band energies (12 atoms, 72 k-points, with a search for the band edges over many further k-points): 28 s on 16 vCPUs (AMD EPYC).", "Together these used 14 vCPU-minutes.", "Of these, the runs added for a study of the band edges with spin–orbit coupling (methods run: r²SCAN+SOC) used 7.5 vCPU-minutes.", "A calculation may also rest on runs that weren't added for it."]}}